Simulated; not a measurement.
{"formula": "C11H8Fe2O8S3", "space_group": "P-1", "property": "relaxed structure and formation energy", "method": {"name": "r²SCAN+rVV10", "program": "dft", "known_error": "On molecular and organic crystals with hydrogen in our tests, none with a Hubbard U, it put 14 formation energies 0.1 eV per atom below their measured enthalpies, and made volumes 5% too small, on average. Its competing phases and elements may have used any of our builds. Put on one zero, their energies agreed within 0.13 meV per atom in nine of ten, but about one magnetic run in fifty ended in another state."}, "notes": ["The hull is built from a list of measured and predicted phases of these elements, in the same method. Most of those were relaxed by a learned potential and then loosely by DFT, which in a few left the potential's cell as it was.", "In our tests the cohesive energies of 22 transition metals missed by 0.4 eV per atom on average, and a compound carries its elements' errors in proportion.", "The formation energy leaves out zero-point energy, which matters with so much hydrogen.", "The cohesive energy is relative to free atoms, and not to free molecules.", "An organic compound can lie far above the hull and still keep, since its bonds change only over high barriers.", "The groups are judged by their atoms' distances, and leave out bonds to metals.", "A label such as Fe1 counts that element's sites, in the structure's order.", "Our list of phases has no other structure of this formula, so none was compared.", "In a crystal of molecules, the gap in r²SCAN+rVV10 was typically 35 to 45% narrower than by G₀W₀ in our tests."], "values": {"formation_energy_eV_per_atom": -0.461, "energy_above_hull_meV_per_atom": 298, "cohesive_energy_eV_per_atom": 5.0, "band_gap_eV": 2.35, "gap_is_direct": true, "least_direct_gap_eV": 2.35, "density_g_per_cm3": 1.97, "volume_Å3_per_atom": 12.54, "magnetic_order": "none", "covalent_groups_of_non_metals_per_formula_unit": {"C2H3S2": 1, "C3H5O2S": 1, "CO": 6}, "dimensions_of_bonding": 0, "is_polar": false, "nearest_neighbours_Å": {"H–C": 1.09, "C–O": 1.14, "C–S": 1.67, "Fe–C": 1.75}, "neighbours": {"Fe1": "4 C (2 at 1.76, 1 at 1.78 and 1 at 1.97 Å), 1 S at 2.23 Å and 1 Fe at 2.61 Å", "Fe2": "3 C (1 at 1.75, 1 at 1.77 and 1 at 1.78 Å), 2 S at 2.22 and 2.31 Å and 1 Fe at 2.61 Å", "H1, H2, H3, H4, H5, H6, H7 and H8": "1 C at 1.09 Å", "C1, C2, C3, C5, C7 and C10": "1 O at 1.14 to 1.15 Å and 1 Fe at 1.75 to 1.78 Å (O–C–Fe 177 to 179°)", "C4": "3 H at 1.09 Å and 1 S at 1.80 Å", "C6": "2 S at 1.67 and 1.69 Å (124° apart) and 1 Fe at 1.97 Å", "C8": "3 H at 1.09 Å and 1 O at 1.44 Å", "C9": "2 O at 1.21 and 1.34 Å (124° apart) and 1 C at 1.50 Å", "C11": "2 H at 1.09 Å (111° apart), 1 C at 1.50 Å and 1 S at 1.84 Å (C–C–S 104°)", "O1, O2, O3, O4, O5, O6 and O8": "1 C at 1.14 to 1.21 Å", "O7": "2 C at 1.34 and 1.44 Å (115° apart)", "S1": "2 C at 1.69 and 1.80 Å (106° apart)", "S2": "1 C at 1.67 Å and 1 Fe at 2.31 Å (C–S–Fe 92°)", "S3": "1 C at 1.84 Å and 2 Fe at 2.22 and 2.23 Å"}, "lowest_mixture_of_other_formulas": [{"formula": "H2O", "space_group": "R-3", "share_of_atoms": 0.375, "formation_energy_eV_per_atom": -1.067, "structure_is_from": "the Materials Project"}, {"formula": "C", "share_of_atoms": 0.293}, {"formula": "CO2", "space_group": "Pa-3", "share_of_atoms": 0.152, "formation_energy_eV_per_atom": -1.384, "structure_is_from": "the Materials Project"}, {"formula": "FeS2", "space_group": "Pnnm", "share_of_atoms": 0.141, "formation_energy_eV_per_atom": -0.57, "structure_is_from": "the Materials Project"}, {"formula": "Fe2O3", "space_group": "R-3c", "share_of_atoms": 0.039, "formation_energy_eV_per_atom": -1.735, "structure_is_from": "the Materials Project"}], "energy_above_that_mixture_meV_per_atom": 298}, "structure": {"cell": {"a": 7.662, "b": 7.879, "c": 14.376, "alpha": 96.22, "beta": 103.34, "gamma": 104.95}, "sites": [["Fe", "2i", 0.2142, 0.1009, 0.2616], ["Fe", "2i", 0.2589, 0.8433, 0.1481], ["H", "2i", 0.1325, 0.6377, 0.4502], ["H", "2i", 0.124, 0.2844, 0.6547], ["H", "2i", 0.1851, 0.757, 0.5717], ["H", "2i", 0.2335, 0.4109, 0.5773], ["H", "2i", 0.342, 0.2629, 0.638], ["H", "2i", 0.3237, 0.8217, 0.865], ["H", "2i", 0.3708, 0.7381, 0.5193], ["H", "2i", 0.4916, 0.2829, 0.122], ["C", "2i", 0.0285, 1.0003, 0.7614], ["C", "2i", 0.0293, 0.6919, 0.1119], ["C", "2i", 0.1782, 0.2411, 0.174], ["C", "2i", 0.2289, 0.7501, 0.5048], ["C", "2i", 0.2239, 0.9484, 0.047], ["C", "2i", 0.2447, 0.926, 0.3472], ["C", "2i", 0.2725, 0.2799, 0.3587], ["C", "2i", 0.2573, 0.3531, 0.6429], ["C", "2i", 0.2753, 0.6073, 0.7496], ["C", "2i", 0.3895, 0.7112, 0.1045], ["C", "2i", 0.4056, 0.7593, 0.8274], ["O", "2i", 0.1174, 0.4082, 0.9087], ["O", "2i", 0.1144, 0.597, 0.7098], ["O", "2i", 0.1498, 0.3335, 0.1197], ["O", "2i", 0.1857, 0.071, 0.7761], ["O", "2i", 0.2046, 0.0181, 0.9806], ["O", "2i", 0.3125, 0.3983, 0.4213], ["O", "2i", 0.3647, 0.4918, 0.725], ["O", "2i", 0.4747, 0.6303, 0.0743], ["S", "2i", 0.2216, 0.9552, 0.4616], ["S", "2i", 0.2833, 0.7448, 0.2952], ["S", "2i", 0.487, 0.0769, 0.2402]], "relaxed_in": "r²SCAN+rVV10", "before_relaxation": {"source": "a measured one from the Crystallography Open Database", "space_group": "P-1", "cell": {"a": 7.946, "b": 8.141, "c": 14.798, "alpha": 98.04, "beta": 101.94, "gamma": 104.49}, "sites": [["Fe", "2i", 0.2098, 0.0996, 0.2625], ["Fe", "2i", 0.2616, 0.8468, 0.1506], ["H", "2i", 0.1457, 0.671, 0.4589], ["H", "2i", 0.163, 0.3054, 0.657], ["H", "2i", 0.2122, 0.7802, 0.5623], ["H", "2i", 0.2579, 0.3988, 0.5875], ["H", "2i", 0.3429, 0.2747, 0.6414], ["H", "2i", 0.3498, 0.8172, 0.8595], ["H", "2i", 0.3514, 0.7602, 0.5034], ["H", "2i", 0.4934, 0.2697, 0.1377], ["C", "2i", 0.028, 0.9941, 0.7593], ["C", "2i", 0.0361, 0.7002, 0.1099], ["C", "2i", 0.1782, 0.2376, 0.177], ["C", "2i", 0.2329, 0.7711, 0.5003], ["C", "2i", 0.2336, 0.945, 0.0499], ["C", "2i", 0.2367, 0.9311, 0.344], ["C", "2i", 0.2622, 0.2802, 0.3596], ["C", "2i", 0.2769, 0.3582, 0.6456], ["C", "2i", 0.2916, 0.6133, 0.7478], ["C", "2i", 0.3905, 0.7104, 0.1064], ["C", "2i", 0.4165, 0.7661, 0.8213], ["O", "2i", 0.1037, 0.3932, 0.9142], ["O", "2i", 0.1364, 0.597, 0.7142], ["O", "2i", 0.154, 0.3261, 0.1261], ["O", "2i", 0.1784, 0.0572, 0.7734], ["O", "2i", 0.2185, 0.0066, 0.9853], ["O", "2i", 0.297, 0.3957, 0.4195], ["O", "2i", 0.378, 0.5029, 0.7224], ["O", "2i", 0.4721, 0.6299, 0.078], ["S", "2i", 0.2129, 0.963, 0.456], ["S", "2i", 0.2751, 0.7535, 0.2921], ["S", "2i", 0.477, 0.0772, 0.2428]]}}, "measured": ["Measured at 296 K: a = 7.946 Å, b = 8.141 Å, c = 14.798 Å, α = 98.04°, β = 101.94° and γ = 104.49° (Chemical communications (Cambridge, England), 2013; COD 7108915). The relaxed volume is 9.6% smaller. In the measured cell, the relaxed fractional coordinates put every atom but H within 0.19 Å of its measured place, and every H within 0.35 Å. A measured place of H is often rough, above all where it was found with X-rays, which hardly see H and put it too near the atom that it is bonded to."], "notes_on_the_results": {"notes": ["DFT reaches this structure both by itself and after a learned potential has taken the relaxation's first steps. No distortion of lower symmetry was looked for, except any that an order of spins or orbitals brings, so the crystal may be unstable against one.", "Its volume ends 10% smaller than in the measured structure from which it began. The calculation leaves out thermal and zero-point expansion.", "The strongest bonds, judged by their lengths, form separate Fe₂H₈C₁₁O₈S₃ groups, and the shortest contact between those is H–H at 2.44 Å. Between atoms other than H it is O–O at 2.96 Å.", "The formation energy is relative to ferromagnetic bcc Fe, H₂ molecules, graphite, O₂ molecules and orthorhombic S₈.", "The FeS₂ in the mixture lies 7 meV per atom below its usual form, which is in space group Pa-3 (COD 7700358).", "No moments survive from a start with parallel spins.", "The band gap is direct, at the zone-boundary point k = (0.5, 0, −0.5). Here k is in the reciprocal axes of the conventional cell."]}, "run_times": {"relaxation_and_ground_state": ["The learned potential PET-OMat, first guess at the structure, which DFT may not use (64 atoms): 71 s on 4 vCPUs (AMD EPYC).", "r²SCAN+rVV10 single point, 2 runs (64 atoms, 18 k-points, spin-polarised): 35 to 46 s each on 16 vCPUs (Intel Xeon).", "r²SCAN+rVV10 relaxation, 4 runs (64 atoms): from 12 s (18 k-points, 2 steps) to 99 s (18 k-points, 17 steps) on 16 vCPUs, summing to 3.6 min.", "r²SCAN+rVV10 single point with band energies, 2 runs (64 atoms, 18 k-points): 31 s (bands at 38 k-points) and 38 s (bands at 60 k-points) on 16 vCPUs (Intel Xeon).", "Together these used 1.7 vCPU-hours."]}}